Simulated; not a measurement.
{"material": "Pd₂Ga on InGaAs₂(001)", "family": "metallic compounds on III–V and II–VI semiconductors", "design": {"semiconductor": "InGaAs2", "face": "(001)", "contact": "Pd2Ga"}, "name": "Pd₂Ga on InGaAs₂(001)", "semiconductor": "InGaAs2", "semiconductor_face": "(001)", "contact": "Pd2Ga", "contact_structure": "relaxed from COD 8102983", "contact_space_group": "Pnma", "spin": "none, so any magnetic order is left out", "terminating_element": null, "segregated_element": null, "method": "Periodic cells of alternating semiconductor and contact, each with two interfaces and its own orientation of the contact, which takes the strain. The learned potential PET-MAD chose each cell's endings and arrangement. Our DFT code then relaxed all but the semiconductor's middle in r²SCAN (PAW, 480 eV). A barrier joins r²SCAN's Fermi level to the bulk's HSE06 band edges through the electrostatic potential in that middle, with spin–orbit coupling in the valence edge. It and the interface energy are means of the cell's two interfaces. The interface energy is against the bulk semiconductor and the strained contact, whose strain energy is the learned potential's, at the chemical potentials given, which are in the middle of any range that is left free, and against the pure element for any added atoms. That with no reservoir has each cell at the potentials that favour it least, of those that the two crystals allow with the difference between the two mixed elements held as given. A relaxation has settled once its forces are under 0.12 eV/Å and the next step promises under 0.03 eV, or once they are under 0.35 eV/Å and two steps have gained under 0.03 eV.", "check_against_measurements": {"summary": "This method failed its comparison with measurements on such contacts. Against 47 published barriers of cleanly laid contacts on III–V crystals, nearly all pure metals and two on an antimony-covered face, it was 0.30 eV off (root mean square), and 0.19 eV too low on average. The difference between two contacts on one crystal was 0.22 eV off, which is worse than the 0.17 eV of predicting none, though the difference between two semiconductors under one metal did beat that. These compounds, the ordered alloys and interface energies are unchecked. So these values are this method's, and aren't known to be a real contact's.", "properties": {}}, "notes": ["arsenic's chemical potential is against its layers as r²SCAN relaxed them, which lie much further apart than in grey arsenic", "every interface is clean and at 0 K; the search lets the outer 3 to 4 Å of each crystal mix, which for a reactive metal can take up most or all of the contact, as that may be only 11 Å thick", "the search is short and can miss the lowest arrangement, and the barriers have no image lowering or band bending", "the k-mesh is shifted to leave out the zone's centre, so states at a band's very edge aren't sampled; a negative barrier means that the Fermi level lies in the band, and its size is rough", "VASP supplied the band edges' small steps from the k-mesh to the true extrema, and the spin–orbit shift", "the two mixed elements' chemical potentials differ as the energies of formation of InAs and GaAs do, or as nearly as the contact allows", "InGaAs₂ is an ordered crystal, which stands for the alloy with equal parts"], "caution": "Some of these results are doubtful; see the notes after them.", "electron_barrier_eV": -0.15, "hole_barrier_eV": 0.66, "hse06_band_gap_eV": 0.52, "interface_energy_J_per_m2": 0.83, "interface_energy_with_no_reservoir_J_per_m2": 0.98, "values_are": "means over the cells", "cells_without_a_result": 0, "barrier_standard_error_eV": 0.16, "barrier_standard_error_is": "from these cells' scatter", "chemical_potentials_against_the_elements_eV": {"In": -0.36, "Ga": -0.49, "As": -0.36, "Pd": -0.73}, "cells": [{"contact_face": "(001)", "contact_strains_percent": [6.0, -3.4], "area_angstrom2": 69.0, "formula": "As32Ga34In20Pd36", "electron_barrier_eV": 0.02, "hole_barrier_eV": 0.5, "interface_energy_J_per_m2": 0.81, "k_mesh": [4, 2, 1], "largest_force_eV_per_angstrom": 0.029, "relaxation_settled": true, "thickest_mixed_layer_angstrom": 0.0, "contact_atoms": 54, "contact_atoms_over_3.6_angstrom_from_the_semiconductors": 32, "structure_from_the_learned_potential": {"lattice_angstrom": [[4.154, 4.154, 0.0], [-8.308, 8.308, 0.0], [-0.749, -0.765, 36.949]], "species": ["Pd", "Pd", "Pd", "Ga", "Ga", "Ga", "Pd", "Pd", "Pd", "Pd", "Pd", "Pd", "Ga", "Ga", "Ga", "Pd", "Pd", "Pd", "In", "In", "In", "In", "As", "As", "As", "As", "Ga", "Ga", "Ga", "Ga", "As", "As", "As", "As", "In", "In", "In", "In", "As", "As", "As", "As", "Ga", "Ga", "Ga", "Ga", "As", "As", "As", "As", "In", "In", "In", "In", "As", "As", "As", "As", "Ga", "Ga", "Ga", "Ga", "As", "As", "As", "As", "In", "In", "In", "In", "As", "As", "As", "As", "Ga", "Ga", "Ga", "Ga", "As", "As", "As", "As", "In", "In", "In", "In", "Pd", "Pd", "Pd", "Ga", "Ga", "Ga", "Pd", "Pd", "Pd", "Pd", "Pd", "Pd", "Ga", "Ga", "Ga", "Pd", "Pd", "Pd", "Pd", "Pd", "Pd", "Ga", "Ga", "Ga", "Pd", "Pd", "Pd", "Pd", "Pd", "Pd", "Ga", "Ga", "Ga", "Pd", "Pd", "Pd"], "cartesian_positions_angstrom": [[-0.041, 1.13, -14.683], [-2.798, 3.901, -14.591], [-5.591, 6.646, -14.462], [1.651, 5.59, -14.085], [-3.963, 11.103, -13.888], [-1.12, 8.263, -13.857], [-0.131, 3.838, -13.629], [-5.772, 9.506, -13.348], [-2.788, 6.448, -13.306], [-3.037, 9.167, -12.306], [2.474, 3.986, -12.343], [0.052, 6.399, -12.368], [0.121, 1.736, -12.318], [-4.861, 7.431, -12.217], [-2.135, 4.2, -12.139], [-7.272, 7.806, -11.659], [-4.49, 4.938, -11.596], [-0.039, 3.706, -10.798], [-2.061, 6.939, -10.584], [-5.953, 10.2, -10.512], [2.008, 5.834, -10.347], [-6.255, 6.088, -9.885], [-0.087, 6.216, -8.767], [0.073, 2.094, -8.764], [-3.949, 6.251, -8.687], [-4.257, 10.349, -8.509], [0.091, 8.276, -7.338], [-4.145, 8.248, -7.201], [-0.041, 0.044, -7.279], [-0.046, 4.147, -7.34], [-2.013, 8.313, -5.938], [-6.258, 8.299, -5.918], [2.034, 4.175, -5.944], [-2.058, 4.141, -5.916], [-2.077, 6.231, -4.323], [-6.231, 6.231, -4.323], [2.077, 2.077, -4.323], [2.077, 6.231, -4.323], [0.0, 6.231, -2.726], [-4.154, 6.231, -2.726], [-4.154, 10.385, -2.726], [0.0, 2.077, -2.726], [0.0, 8.308, -1.363], [-4.154, 8.308, -1.363], [0.0, 0.0, -1.363], [0.0, 4.154, -1.363], [-2.077, 8.308, 0.0], [-6.231, 8.308, 0.0], [2.077, 4.154, 0.0], [-2.077, 4.154, 0.0], [-2.077, 6.231, 1.597], [-6.231, 6.231, 1.597], [2.077, 2.077, 1.597], [2.077, 6.231, 1.597], [0.0, 6.231, 3.195], [-4.154, 6.231, 3.195], [-4.154, 10.385, 3.195], [0.0, 2.077, 3.195], [0.0, 8.308, 4.557], [-4.154, 8.308, 4.557], [0.0, 0.0, 4.557], [0.0, 4.154, 4.557], [-2.077, 8.293, 5.928], [-6.23, 8.308, 5.917], [2.074, 4.14, 5.933], [-2.074, 4.166, 5.929], [-2.056, 2.081, 7.5], [-6.228, 6.229, 7.5], [-6.243, 10.366, 7.535], [-2.106, 6.23, 7.549], [0.017, 6.258, 9.1], [-4.136, 10.358, 9.108], [-0.009, 2.009, 9.145], [-4.198, 6.269, 9.158], [0.066, 4.151, 10.39], [-0.042, 8.332, 10.478], [-4.146, 8.354, 10.541], [-4.122, 12.359, 10.531], [-2.035, 4.245, 11.704], [2.057, 3.945, 11.879], [-2.091, 8.22, 11.965], [-6.217, 8.384, 11.967], [-1.898, 2.09, 13.08], [-5.81, 6.289, 13.543], [-1.889, 5.934, 13.713], [1.379, 2.058, 13.771], [-3.689, 8.346, 14.0], [0.522, 7.283, 14.84], [3.402, 4.503, 14.822], [-4.189, 10.441, 15.336], [-1.717, 8.183, 15.516], [0.897, 4.875, 15.409], [-3.967, 5.834, 15.551], [-6.364, 8.276, 15.563], [-0.843, 3.052, 15.501], [1.874, 2.8, 16.496], [-1.174, 5.781, 16.547], [-3.815, 8.445, 16.83], [-2.775, 3.968, 17.079], [0.074, 1.14, 17.068], [-5.575, 6.668, 17.282], [1.685, 5.592, 17.659], [-1.114, 8.356, 17.885], [-3.886, 11.121, 17.782], [-0.415, 3.499, 18.378], [-3.237, 6.229, 18.576], [-5.999, 9.023, 18.57], [2.066, 3.2, 19.067], [-0.747, 5.974, 19.086], [-3.53, 8.693, 19.292], [-0.286, 0.861, 19.537], [-3.062, 3.626, 19.559], [-5.837, 6.404, 19.716], [1.159, 5.094, 20.43], [-1.603, 7.852, 20.618], [-4.372, 10.625, 20.582], [-1.128, 2.792, 20.856], [-3.937, 5.501, 21.075], [-6.712, 8.312, 21.062], [1.333, 2.493, 21.567], [-1.456, 5.256, 21.579], [-4.241, 7.978, 21.769]]}, "structure_relaxed_in_r2scan": {"lattice_angstrom": [[4.154, 4.154, 0.0], [-8.308, 8.308, 0.0], [-0.741, -0.758, 36.993]], "species": ["Pd", "Pd", "Pd", "Ga", "Ga", "Ga", "Pd", "Pd", "Pd", "Pd", "Pd", "Pd", "Ga", "Ga", "Ga", "Pd", "Pd", "Pd", "In", "In", "In", "In", "As", "As", "As", "As", "Ga", "Ga", "Ga", "Ga", "As", "As", "As", "As", "In", "In", "In", "In", "As", "As", "As", "As", "Ga", "Ga", "Ga", "Ga", "As", "As", "As", "As", "In", "In", "In", "In", "As", "As", "As", "As", "Ga", "Ga", "Ga", "Ga", "As", "As", "As", "As", "In", "In", "In", "In", "As", "As", "As", "As", "Ga", "Ga", "Ga", "Ga", "As", "As", "As", "As", "In", "In", "In", "In", "Pd", "Pd", "Pd", "Ga", "Ga", "Ga", "Pd", "Pd", "Pd", "Pd", "Pd", "Pd", "Ga", "Ga", "Ga", "Pd", "Pd", "Pd", "Pd", "Pd", "Pd", "Ga", "Ga", "Ga", "Pd", "Pd", "Pd", "Pd", "Pd", "Pd", "Ga", "Ga", "Ga", "Pd", "Pd", "Pd"], "cartesian_positions_angstrom": [[-0.049, 1.125, -14.694], [-2.787, 3.899, -14.634], [-5.595, 6.654, -14.497], [1.651, 5.574, -14.11], [-3.969, 11.118, -13.884], [-1.117, 8.263, -13.887], [-0.128, 3.816, -13.647], [-5.784, 9.502, -13.357], [-2.815, 6.458, -13.326], [-3.042, 9.181, -12.313], [2.484, 3.989, -12.328], [0.05, 6.389, -12.409], [0.144, 1.737, -12.334], [-4.888, 7.425, -12.247], [-2.143, 4.22, -12.194], [-7.259, 7.835, -11.615], [-4.492, 4.918, -11.605], [-0.088, 3.707, -10.817], [-2.051, 6.891, -10.578], [-5.952, 10.215, -10.497], [1.99, 5.85, -10.359], [-6.229, 6.082, -9.893], [-0.082, 6.22, -8.733], [0.072, 2.092, -8.754], [-3.946, 6.251, -8.649], [-4.236, 10.335, -8.496], [0.091, 8.282, -7.327], [-4.149, 8.247, -7.182], [-0.051, 0.028, -7.288], [-0.041, 4.143, -7.333], [-2.011, 8.311, -5.925], [-6.272, 8.304, -5.913], [2.035, 4.172, -5.934], [-2.058, 4.141, -5.903], [-2.077, 6.231, -4.323], [-6.231, 6.231, -4.323], [2.077, 2.077, -4.323], [2.077, 6.231, -4.323], [0.0, 6.231, -2.726], [-4.154, 6.231, -2.726], [-4.154, 10.385, -2.726], [0.0, 2.077, -2.726], [0.0, 8.308, -1.363], [-4.154, 8.308, -1.363], [0.0, 0.0, -1.363], [0.0, 4.154, -1.363], [-2.077, 8.308, 0.0], [-6.231, 8.308, 0.0], [2.077, 4.154, 0.0], [-2.077, 4.154, 0.0], [-2.077, 6.231, 1.597], [-6.231, 6.231, 1.597], [2.077, 2.077, 1.597], [2.077, 6.231, 1.597], [0.0, 6.231, 3.195], [-4.154, 6.231, 3.195], [-4.154, 10.385, 3.195], [0.0, 2.077, 3.195], [0.0, 8.308, 4.557], [-4.154, 8.308, 4.557], [0.0, 0.0, 4.557], [0.0, 4.154, 4.557], [-2.077, 8.294, 5.917], [-6.229, 8.309, 5.907], [2.072, 4.14, 5.923], [-2.074, 4.165, 5.92], [-2.062, 2.079, 7.499], [-6.223, 6.229, 7.492], [-6.239, 10.366, 7.53], [-2.101, 6.231, 7.544], [0.013, 6.27, 9.093], [-4.132, 10.36, 9.085], [-0.008, 2.004, 9.124], [-4.191, 6.27, 9.139], [0.063, 4.15, 10.369], [-0.028, 8.346, 10.481], [-4.144, 8.352, 10.528], [-4.13, 12.359, 10.517], [-2.025, 4.231, 11.685], [2.056, 3.942, 11.837], [-2.092, 8.229, 11.946], [-6.223, 8.384, 11.922], [-1.908, 2.069, 13.082], [-5.841, 6.315, 13.549], [-1.9, 5.944, 13.688], [1.425, 2.048, 13.763], [-3.696, 8.393, 14.01], [0.489, 7.259, 14.8], [3.412, 4.497, 14.804], [-4.212, 10.449, 15.382], [-1.722, 8.162, 15.523], [0.9, 4.889, 15.434], [-3.979, 5.824, 15.518], [-6.367, 8.264, 15.596], [-0.86, 3.047, 15.499], [1.864, 2.817, 16.511], [-1.178, 5.784, 16.542], [-3.8, 8.436, 16.837], [-2.796, 3.969, 17.068], [0.063, 1.122, 17.08], [-5.562, 6.659, 17.298], [1.668, 5.594, 17.685], [-1.111, 8.357, 17.883], [-3.884, 11.098, 17.819], [-0.418, 3.506, 18.358], [-3.231, 6.237, 18.576], [-5.992, 9.028, 18.554], [2.064, 3.194, 19.101], [-0.746, 5.99, 19.103], [-3.532, 8.7, 19.313], [-0.289, 0.87, 19.544], [-3.055, 3.631, 19.555], [-5.835, 6.418, 19.727], [1.147, 5.092, 20.452], [-1.611, 7.855, 20.639], [-4.374, 10.621, 20.622], [-1.135, 2.791, 20.867], [-3.934, 5.502, 21.075], [-6.731, 8.311, 21.075], [1.328, 2.488, 21.602], [-1.461, 5.249, 21.626], [-4.248, 7.982, 21.82]]}}, {"contact_face": "(100)", "contact_strains_percent": [6.5, 2.5], "area_angstrom2": 69.0, "formula": "As28Ga35In17Pd42", "electron_barrier_eV": -0.31, "hole_barrier_eV": 0.83, "interface_energy_J_per_m2": 0.85, "rough_electron_barriers_at_the_semiconductors_upper_and_lower_faces_from_the_field_in_its_middle_eV": [-0.04, -0.58], "depth_of_the_deepest_atom_whose_bonding_differs_from_the_bulks_angstrom": 4.5, "k_mesh": [4, 4, 1], "largest_force_eV_per_angstrom": 0.081, "relaxation_settled": true, "thickest_mixed_layer_angstrom": 0.0, "contact_atoms": 62, "contact_atoms_over_3.6_angstrom_from_the_semiconductors": 38, "structure_from_the_learned_potential": {"lattice_angstrom": [[8.308, 0.0, 0.0], [0.0, 8.308, 0.0], [-0.423, -0.22, 35.843]], "species": ["Pd", "Pd", "Pd", "Pd", "Pd", "Pd", "Ga", "Ga", "Ga", "Ga", "Pd", "Pd", "Pd", "Pd", "In", "In", "In", "In", "As", "As", "As", "As", "Ga", "Ga", "Ga", "Ga", "As", "As", "As", "As", "In", "In", "In", "In", "As", "As", "As", "As", "Ga", "Ga", "Ga", "Ga", "As", "As", "As", "As", "In", "In", "In", "In", "As", "As", "As", "As", "Ga", "Ga", "Ga", "Ga", "As", "As", "As", "As", "In", "In", "In", "In", "As", "As", "As", "As", "In", "Ga", "Ga", "Ga", "Pd", "Pd", "Pd", "Pd", "Pd", "Pd", "Ga", "Ga", "Pd", "Pd", "Ga", "Ga", "Pd", "Pd", "Pd", "Pd", "Pd", "Pd", "Ga", "Ga", "Ga", "Ga", "Pd", "Pd", "Pd", "Pd", "Pd", "Pd", "Pd", "Pd", "Ga", "Ga", "Ga", "Ga", "Pd", "Pd", "Pd", "Pd", "Pd", "Pd", "Pd", "Pd", "Ga", "Ga", "Ga", "Ga", "Pd", "Pd"], "cartesian_positions_angstrom": [[4.583, 8.319, -14.202], [4.585, 4.165, -14.205], [1.076, 2.089, -13.497], [1.077, 6.242, -13.494], [6.518, 6.241, -13.108], [6.518, 2.087, -13.108], [3.892, 2.088, -12.947], [3.892, 6.242, -12.947], [7.989, 4.163, -12.425], [7.989, 8.318, -12.424], [2.395, 8.32, -12.248], [2.396, 4.164, -12.25], [5.353, 4.161, -11.536], [5.354, 8.315, -11.536], [2.054, 2.091, -10.421], [2.053, 6.244, -10.423], [6.304, 6.237, -10.283], [6.303, 2.083, -10.284], [3.79, 4.17, -9.642], [3.79, 0.015, -9.642], [0.046, 2.084, -8.658], [0.046, 6.238, -8.658], [0.029, 0.006, -7.33], [8.337, 4.16, -7.33], [4.169, -0.004, -7.279], [4.17, 4.15, -7.278], [6.24, 8.309, -5.971], [6.24, 4.155, -5.971], [2.103, -0.0, -5.952], [2.103, 4.154, -5.952], [6.231, 6.231, -4.323], [6.231, 2.077, -4.323], [2.077, 6.231, -4.323], [2.077, 2.077, -4.323], [0.0, 6.231, -2.726], [8.308, 2.077, -2.726], [4.154, 6.231, -2.726], [4.154, 2.077, -2.726], [0.0, 0.0, -1.363], [8.308, 4.154, -1.363], [4.154, 0.0, -1.363], [4.154, 4.154, -1.363], [6.231, 8.308, 0.0], [6.231, 4.154, 0.0], [2.077, 0.0, 0.0], [2.077, 4.154, 0.0], [6.231, 6.231, 1.597], [6.231, 2.077, 1.597], [2.077, 6.231, 1.597], [2.077, 2.077, 1.597], [0.0, 6.231, 3.195], [8.308, 2.077, 3.195], [4.154, 6.231, 3.195], [4.154, 2.077, 3.195], [0.0, 0.0, 4.557], [8.308, 4.154, 4.557], [4.154, 0.0, 4.557], [4.154, 4.154, 4.557], [6.233, 8.274, 5.937], [6.233, 4.116, 5.94], [2.078, 0.012, 5.928], [2.077, 4.169, 5.946], [6.033, 6.19, 7.522], [6.086, 2.027, 7.537], [2.088, 6.261, 7.545], [2.156, 2.082, 7.535], [8.219, 6.613, 9.188], [8.321, 2.34, 9.177], [4.127, 1.952, 9.335], [4.074, 6.123, 9.343], [6.737, 4.279, 10.33], [1.632, 3.833, 10.583], [6.848, 0.014, 10.542], [1.803, 7.974, 10.603], [4.319, 8.183, 10.827], [4.111, 4.008, 10.854], [0.473, 1.573, 11.483], [0.519, 5.872, 11.496], [6.038, 1.93, 12.212], [6.039, 6.134, 12.269], [3.423, 1.872, 12.42], [3.421, 6.034, 12.434], [1.899, 3.904, 13.076], [1.914, 8.062, 13.121], [7.447, 3.961, 13.103], [7.472, 8.114, 13.14], [4.779, 3.974, 13.668], [4.766, 8.148, 13.69], [8.348, 1.897, 14.21], [8.355, 6.018, 14.221], [2.919, 6.015, 14.925], [2.917, 1.866, 14.917], [5.637, 6.044, 15.0], [5.649, 1.893, 14.988], [1.492, 3.949, 15.627], [1.5, 8.102, 15.656], [7.077, 3.958, 15.743], [7.084, 8.11, 15.739], [4.17, 3.947, 16.362], [4.167, 8.103, 16.372], [0.654, 6.025, 16.894], [0.653, 1.877, 16.887], [6.059, 6.028, 17.523], [6.057, 1.87, 17.518], [3.339, 6.023, 17.655], [3.338, 1.874, 17.654], [7.511, 3.949, 18.256], [7.512, 8.103, 18.259], [1.893, 3.947, 18.385], [1.894, 8.103, 18.388], [4.821, 3.949, 19.006], [4.821, 8.103, 19.011], [8.358, 6.025, 19.577], [8.359, 1.871, 19.572], [2.925, 6.023, 20.175], [2.926, 1.869, 20.175], [5.65, 6.025, 20.239], [5.651, 1.872, 20.238], [1.481, 3.948, 20.911], [1.481, 8.102, 20.914], [7.085, 3.945, 20.949], [7.085, 8.101, 20.949]]}, "structure_relaxed_in_r2scan": {"lattice_angstrom": [[8.308, 0.0, 0.0], [0.0, 8.308, 0.0], [-0.421, -0.217, 35.854]], "species": ["Pd", "Pd", "Pd", "Pd", "Pd", "Pd", "Ga", "Ga", "Ga", "Ga", "Pd", "Pd", "Pd", "Pd", "In", "In", "In", "In", "As", "As", "As", "As", "Ga", "Ga", "Ga", "Ga", "As", "As", "As", "As", "In", "In", "In", "In", "As", "As", "As", "As", "Ga", "Ga", "Ga", "Ga", "As", "As", "As", "As", "In", "In", "In", "In", "As", "As", "As", "As", "Ga", "Ga", "Ga", "Ga", "As", "As", "As", "As", "In", "In", "In", "In", "As", "As", "As", "As", "In", "Ga", "Ga", "Ga", "Pd", "Pd", "Pd", "Pd", "Pd", "Pd", "Ga", "Ga", "Pd", "Pd", "Ga", "Ga", "Pd", "Pd", "Pd", "Pd", "Pd", "Pd", "Ga", "Ga", "Ga", "Ga", "Pd", "Pd", "Pd", "Pd", "Pd", "Pd", "Pd", "Pd", "Ga", "Ga", "Ga", "Ga", "Pd", "Pd", "Pd", "Pd", "Pd", "Pd", "Pd", "Pd", "Ga", "Ga", "Ga", "Ga", "Pd", "Pd"], "cartesian_positions_angstrom": [[4.519, 8.32, -14.216], [4.522, 4.166, -14.218], [1.138, 2.089, -13.503], [1.137, 6.243, -13.502], [6.54, 6.24, -13.138], [6.541, 2.087, -13.138], [3.9, 2.089, -12.964], [3.9, 6.242, -12.964], [8.017, 4.164, -12.458], [8.017, 8.318, -12.458], [2.406, 8.321, -12.18], [2.407, 4.166, -12.183], [5.407, 4.163, -11.552], [5.408, 8.318, -11.551], [2.011, 2.089, -10.422], [2.011, 6.242, -10.423], [6.376, 6.241, -10.326], [6.376, 2.087, -10.326], [3.796, 4.163, -9.693], [3.798, 0.009, -9.693], [0.034, 2.081, -8.608], [0.034, 6.235, -8.609], [0.013, 0.004, -7.293], [8.321, 4.158, -7.293], [4.14, -0.005, -7.315], [4.139, 4.148, -7.315], [6.221, 8.309, -5.954], [6.221, 4.155, -5.954], [2.088, 0.0, -5.929], [2.088, 4.154, -5.929], [6.231, 6.231, -4.323], [6.231, 2.077, -4.323], [2.077, 6.231, -4.323], [2.077, 2.077, -4.323], [0.0, 6.231, -2.726], [8.308, 2.077, -2.726], [4.154, 6.231, -2.726], [4.154, 2.077, -2.726], [0.0, 0.0, -1.363], [8.308, 4.154, -1.363], [4.154, 0.0, -1.363], [4.154, 4.154, -1.363], [6.231, 8.308, 0.0], [6.231, 4.154, 0.0], [2.077, 0.0, 0.0], [2.077, 4.154, 0.0], [6.231, 6.231, 1.597], [6.231, 2.077, 1.597], [2.077, 6.231, 1.597], [2.077, 2.077, 1.597], [0.0, 6.231, 3.195], [8.308, 2.077, 3.195], [4.154, 6.231, 3.195], [4.154, 2.077, 3.195], [0.0, 0.0, 4.557], [8.308, 4.154, 4.557], [4.154, 0.0, 4.557], [4.154, 4.154, 4.557], [6.234, 8.291, 5.929], [6.234, 4.128, 5.933], [2.08, 0.017, 5.909], [2.079, 4.178, 5.92], [6.043, 6.212, 7.532], [6.095, 2.045, 7.556], [2.115, 6.264, 7.538], [2.204, 2.096, 7.517], [8.25, 6.612, 9.169], [8.369, 2.325, 9.124], [4.142, 1.962, 9.333], [4.087, 6.116, 9.32], [6.703, 4.224, 10.35], [1.588, 3.795, 10.602], [6.797, -0.03, 10.585], [1.779, 7.94, 10.636], [4.248, 8.172, 10.803], [4.03, 4.013, 10.835], [0.454, 1.532, 11.468], [0.528, 5.843, 11.499], [6.074, 1.934, 12.198], [6.087, 6.15, 12.241], [3.488, 1.885, 12.503], [3.483, 6.039, 12.506], [1.903, 3.924, 13.076], [1.929, 8.086, 13.122], [7.416, 3.973, 13.132], [7.458, 8.128, 13.18], [4.811, 3.985, 13.655], [4.799, 8.15, 13.686], [8.323, 1.916, 14.215], [8.328, 6.028, 14.23], [2.866, 6.023, 14.927], [2.864, 1.875, 14.925], [5.575, 6.046, 15.05], [5.582, 1.895, 15.047], [1.458, 3.951, 15.622], [1.463, 8.104, 15.648], [7.057, 3.959, 15.751], [7.067, 8.113, 15.75], [4.12, 3.952, 16.356], [4.113, 8.106, 16.367], [0.677, 6.022, 16.918], [0.675, 1.877, 16.911], [6.073, 6.03, 17.528], [6.073, 1.872, 17.527], [3.34, 6.025, 17.654], [3.34, 1.878, 17.654], [7.525, 3.951, 18.252], [7.526, 8.105, 18.254], [1.902, 3.95, 18.404], [1.901, 8.107, 18.403], [4.838, 3.947, 19.008], [4.837, 8.102, 19.012], [8.31, 6.026, 19.604], [8.308, 1.871, 19.602], [2.924, 6.027, 20.143], [2.924, 1.874, 20.144], [5.64, 6.025, 20.239], [5.639, 1.873, 20.239], [1.464, 3.949, 20.893], [1.465, 8.104, 20.895], [7.067, 3.948, 20.969], [7.065, 8.102, 20.969]]}}], "notes_on_the_results": {"notes": ["at electron barriers under 0.17 eV the Fermi level is inside r²SCAN's own conduction band, whose electrons may hold the barrier up", "the search could add or remove atoms at the chemical potentials given, as if from a reservoir, and the interface energy includes what that gained; had the two crystals been their only source, with pure elements left over or the alloy's proportions shifted, the same cells would give 0.98 J/m², or less if those elements reacted in turn", "along (001) this ordered alloy is a stack of pure planes, and the search tried only three of each face's four endings, so which parent compound's layer meets the contact, and a surplus of up to a plane, may come from that limit or from only a slight preference", "the calculated gap is 0.2 to 0.4 eV narrower than the measured one"]}, "run_times": ["structure search with the learned potential PET-MAD, 2 runs (122 atoms): 665 to 747 s each on 16 vCPUs (AMD EPYC).", "r²SCAN relaxation in our DFT code, 2 runs (122 atoms): 236 to 263 s each on 16 vCPUs (AMD EPYC).", "r²SCAN single point in our DFT code (122 atoms): 914 s on 16 vCPUs (Intel Xeon).", "r²SCAN single point in our DFT code (122 atoms): 303 s on 16 vCPUs (AMD EPYC)."]}